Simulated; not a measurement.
{"formula": "Sr2ZnSnO5", "space_group": "Cmc2_1", "property": "large polarons", "method": {"name": "r²SCAN, by Fröhlich's model and Feynman's solution of it, from the band masses, the Born charges and the vibrations at Γ", "program": "dft", "known_error": "In our tests on six simple semiconductors and halides, the electrons' coupling lay within 20% of the value that follows from measurements in five (listed by Devreese, arXiv:cond-mat/0004497) and was half of it in CuCl (whose measured phonon we took from memory), and holes, edges of d or f bands and compounds of Pb, Bi or Po weren't tested."}, "notes": ["Spin–orbit coupling is left out. Where an edge is made of the levels of Sn, other than s levels, it can change that carrier's mass severalfold, and the other values change with the mass.", "Masses are in electron masses, at the polar phonons' energy from each band edge, and α is the Fröhlich coupling. The model leaves out short-range forces, which can trap a carrier whatever its α.", "Here k is in the reciprocal vectors of the cell that is given.", "The remaining notes are on the crystal's structure and ground state.", "The gap of an oxide of Zn, Cd, In or tetravalent Sn in r²SCAN is often half the real one."], "caution": "Some of these results are doubtful; see the notes after them.", "structure": {"cell": {"a": 3.305, "b": 14.142, "c": 10.568}, "sites": [["Sr", "4a", 0, 0.1007, 0], ["Sr", "4a", 0, 0.1309, 0.3769], ["Zn", "4a", 0, 0.4608, 0.2296], ["Sn", "4a", 0, 0.2143, 0.6637], ["O", "4a", 0, 0.067, 0.6385], ["O", "4a", 0, 0.28, 0.033], ["O", "4a", 0, 0.3055, 0.2901], ["O", "4a", 0, 0.357, 0.6814], ["O", "4a", 0, 0.4971, 0.8982]], "relaxed_in": "r²SCAN", "starting_structure": "a calculated one from the Alexandria database"}, "values": {"electron_frohlich_coupling": 1.83, "electron_polaron_binding_meV": 98, "electron_polaron_mass_m_e": 0.47, "hole_frohlich_coupling": 6.3, "hole_polaron_binding_meV": null, "hole_polaron_mass_m_e": null, "mean_longitudinal_polar_phonon_meV": 53}, "ground_state": {"method": "r²SCAN", "program": "dft", "energy_above_hull_meV_per_atom": 67, "magnetic_order": "none"}, "notes_on_the_results": {"notes": ["ε∞ is 3.87 and ε₀ is 14.5, and 1/ε∞ − 1/ε₀, as a mean over directions, is 0.189. The longitudinal polar modes that screen most lie between 23 and 74 meV. One mean stands for them only roughly.", "Electrons, at Γ: the conductivity mass is 0.33, and α uses ⟨√m⟩² = 0.33. Summed over the polar modes, α is 1.83, and with a mean phonon of 53 meV the length √(ħ/2mω) is 14.8 Å. The polaron is bound by 98.4 meV, and its mass is 0.47.", "Holes, at the zone-boundary point k = (0, 1, 0): the conductivity mass is 3.3, and α uses ⟨√m⟩² = 3.9. Summed over the polar modes, α is 6.30, and with a mean phonon of 52 meV the length √(ħ/2mω) is 4.3 Å. The polaron is bound by 372 meV, and its mass is 62. With the band's anisotropy, the coupling is taken to add to the polaron's mass as α = 7.33 would in a round band. By direction and band, the masses run from about 2.1 to 15 or more, so one mass stands for them only roughly. The polaron's binding and mass count as no value, since so strongly coupled a carrier may well trap itself and hop, which a large polaron's model doesn't describe."]}, "run_times": {"this_property": ["r²SCAN DFPT Γ-point phonons, permittivity and Born charges with their ground state (18 atoms, 80 k-points, further k-points of its own for the field's response): 64 s on 16 vCPUs (AMD EPYC).", "r²SCAN single point with band energies, 2 runs (18 atoms, 81 k-points, bands at 56 k-points): 13 to 15 s each on 16 vCPUs (AMD EPYC).", "Together these used 25 vCPU-minutes."]}}